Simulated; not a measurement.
{"formula": "Ca2Pt3AgGe4", "space_group": "P-4m2", "property": "Bader charges", "method": {"name": "r²SCAN, with Bader's analysis of the density", "program": "our DFT code", "known_error": "In our tests on over 100 crystals, our DFT code's and VASP's mean charges of an element differed by 0.01 e in the median, and by about 0.3 e at most, in perchlorates, where our DFT code's match a calculation with all the electrons."}, "notes": ["Sites are numbered by element in the order of the structure's list, and are given only where an element's atoms differ by 0.05 e or more.", "A Bader charge is not an oxidation state: in a salt it's usually smaller, and in an alloy it also counts how the atoms share the space.", "Our own script averages the atoms' charges, and gives any maximum of the density on a bond between two like atoms of a non-metal or metalloid to those atoms.", "Electrons between the atoms, as in an electride, count as an atom's unless the density has a maximum there.", "The values leave out spin–orbit coupling."], "values": {"mean_charges_e": {"Ca": 1.45, "Pt": -1.2, "Ag": -0.22, "Ge": 0.23}, "charges_of_unlike_sites_e": {"Pt1": -1.0, "Pt2": -1.3, "Ge1": 0.38, "Ge2": 0.36, "Ge3": 0.08}, "mean_basin_volumes_Å3": {"Ca": 13.9, "Pt": 25.1, "Ag": 19.5, "Ge": 17.2}}, "structure": {"cell": {"a": 4.345, "c": 10.148}, "sites": [["Ca", "2g", 0, 0.5, 0.254], ["Pt", "1a", 0, 0, 0], ["Pt", "2g", 0, 0.5, 0.6224], ["Ag", "1b", 0.5, 0.5, 0], ["Ge", "1c", 0.5, 0.5, 0.5], ["Ge", "1d", 0, 0, 0.5], ["Ge", "2g", 0, 0.5, 0.8639]], "relaxed_in": "r²SCAN", "starting_structure": "a calculated one from the Alexandria database"}, "ground_state": {"method": "r²SCAN", "program": "our DFT code", "energy_above_hull_meV_per_atom": 39, "magnetic_order": "none"}, "run_times": {"this_property": ["Our DFT code, r²SCAN single point with Bader charges (10 atoms, 486 k-points): 41 s on 4 vCPUs (AMD EPYC)."]}}